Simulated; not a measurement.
{"formula": "Mg2C3", "space_group": "Pnnm", "property": "elastic stiffness", "method": {"name": "r²SCAN, from the stresses under strains of about 1% with the atoms relaxed, at 0 K", "program": "dft", "known_error": "In our tests of r²SCAN on semiconductors and insulators without moments, the bulk modulus was typically 6% from the measured one (167 crystals), and the shear modulus 4%, mostly too high (57)."}, "notes": ["The constants are the independent ones, in Voigt's notation, with x along a and y in the plane of a and b.", "The first three moduli are a polycrystal's, as Hill's means of Reuss's and Voigt's bounds, and they give the sound speeds and the Debye temperature. The hydrostatic bulk modulus is a single crystal's, in the limit of zero pressure. The minimum conductivity is Cahill's estimate of what vibrations alone would carry in the same solid fully disordered, at high temperature, and isn't the crystal's.", "An elastically stable crystal can still have unstable vibrations.", "The remaining notes are on the crystal's structure and ground state.", "The gap in r²SCAN is typically 20 to 30% too narrow, by our tests."], "values": {"bulk_modulus_GPa": 96.1, "shear_modulus_GPa": 49.4, "young_modulus_GPa": 127, "poisson_ratio": 0.28, "elastically_stable": true, "elastic_constants_GPa": {"C11": 199, "C12": 80.2, "C13": 58.9, "C22": 150, "C23": 55.6, "C33": 142, "C44": 27.1, "C55": 40.0, "C66": 107}, "density_g_per_cm3": 2.24, "hydrostatic_bulk_modulus_GPa": 94.4, "bulk_modulus_bounds_GPa": [94.4, 97.8], "shear_modulus_bounds_GPa": [44.2, 54.6], "universal_anisotropy_index": 1.2, "bulk_over_shear_modulus": 1.95, "young_moduli_along_x_y_z_GPa": [149, 109, 116], "linear_compressibilities_along_x_y_z_per_TPa": [2.1, 3.81, 4.68], "longitudinal_sound_speed_km_per_s": 8.5, "transverse_sound_speed_km_per_s": 4.69, "mean_sound_speed_km_per_s": 5.23, "debye_temperature_K": 670, "minimum_lattice_thermal_conductivity_W_per_m_K": 1.8}, "measured": ["Measured on Mg2C3 (C2/m): bulk modulus 103 GPa (powder, X-ray diffraction in a diamond anvil cell).", "Measured on Mg2C3 (β, monoclinic, C2/m): bulk modulus 103 GPa.", "Measured: density 2.204 g/cm³ (X-ray).", "Measured: density 2.21 g/cm³ (X-ray density)."], "structure": {"cell": {"a": 5.263, "b": 6.401, "c": 3.718}, "sites": [["Mg", "4g", 0.3917, 0.209, 0], ["C", "2a", 0, 0, 0], ["C", "4g", 0.207, 0.8827, 0]], "relaxed_in": "r²SCAN", "starting_structure": "a calculated one from the Materials Project"}, "ground_state": {"method": "r²SCAN", "program": "dft", "energy_above_hull_meV_per_atom": 59, "magnetic_order": "none"}, "run_times": {"this_property": ["r²SCAN relaxation in a fixed cell for the elastic constants, 6 runs (10 atoms, 144 k-points): from 6 s (5 steps) to 13 s (6 steps) on 16 vCPUs (AMD EPYC), summing to 54 s.", "r²SCAN relaxation in a fixed cell for the elastic constants (10 atoms, 144 k-points, 1 step): 18 s on 4 vCPUs (Intel Xeon).", "Together these used 16 vCPU-minutes."]}}